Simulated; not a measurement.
{"kind": "a ferroelectric domain wall's energy and its barrier to moving", "material": "MgTe", "phase": "wurtzite (P6₃mc), whose non-polar parent has flat hexagonal layers. That phase is assumed, and needn't be the stable one, nor switch in practice", "condition": "a bulk crystal strained across its polar axis, by −3% in both directions, with c relaxed, as in a film", "wall": "180° wall on (11-20), the armchair inversion boundary", "method": "Plane-wave PAW DFT at 0 K, with no applied field and no zero-point energy, in our DFT code, whose builds are named with the runs below. The main method is r²SCAN+rVV10, on whose forces the structures were relaxed. The periodic cell has 60 sites and two walls, and is 33 Å long. Its first two vectors are the single domain's, and its third was free, under that domain's own stress, so that the energies are enthalpies. The two domains were joined at a plane and relaxed, from 3 starts. The learned potential PET-MAD then relaxed 15 shaken or shifted copies of one wall, and DFT tried 1 of the other forms that it found. The step is a climbing elastic band of 7 images, on which one wall moves by 2.21 Å to its next like place, everywhere at once. PET-MAD relaxed 4 starting paths, and DFT 2 of them, with steps that the potential proposed. All that was done again in r²SCAN and PBEsol, each from its own relaxed crystal. The values in LDA and HSE06 are single points on the main method's structures, stretched to each one's own lattice, which tend to agree better than separate relaxations would. Our DFT code's energies are on a 3×3×1 k-mesh through Γ, where the relaxations had it shifted, at a cutoff of 300 eV. Its search for lower electronic states was on for each of those points, which were closed shells, without spin. A real wall moves far more easily, by small nuclei and with the help of heat.", "numerical_checks": "In a few early wurtzites and PbTiO₃, VASP's wall energies and barriers on the same structures lay within 3% of these. In 19 walls a search three times as wide changed no energy by over 0.1%, and lowered no barrier by over 3.4 mJ/m² (7%). In short cells of 17 wurtzites and PbTiO₃ the RPA's wall energies lay 3 to 14% over r²SCAN's, and its barriers within 9%. In AgI, CuI and CuBr its energies were 25 to 290% higher, and its barriers up to 41%. In nine fluorites its energies lay within 3%, but for the Pbca wall's, which were about 10 mJ/m² (35 to 71%) lower, and its barriers were up to 54% higher. In longer cells GaN's values moved by under 1%, and the energy and barrier of PbTiO₃'s 90° wall by 1.5 and 11%.", "series": ["The 180° wall on (11-20), the armchair inversion boundary, in bulk MgTe that is strained across its polar axis, changing the biaxial strain"], "lab_check": "No measured barrier or binding energy was found, nor any directly measured wall energy, so those are unchecked. The main method met five of six marks on walls' structure and gap, which were set beforehand. At GaN's (10-10) wall one domain's Ga layers lie 7.5 pm along c from the other's N layers, against a measured 8 ± 1 (7% less), and the wall expands by 4.7 pm, against 0 ± 4, which is the miss (1.7% of the planes' spacing; Labat et al., doi:10.1021/acsnano.5b03857). That plane is lower than (11-20), as is seen. The gap there is unchanged within 0.4%, where luminescence suggests a fall of 0.55% (arXiv:1607.04036). That met its mark only barely, so small changes of a gap shouldn't be trusted. In GaN with 31% Sc, the steps between facing columns are 2% larger for the metals, and 15% smaller for N, than those imaged in a film that its authors modelled at that share (arXiv:2312.08645).", "wall_energy_mJ_per_m2": {"r²SCAN+rVV10": 111.6, "r²SCAN": 100.5, "PBEsol": 98.0, "LDA": 108.8, "HSE06": 96.2}, "barrier_to_one_step_mJ_per_m2": {"r²SCAN+rVV10": 108.5, "r²SCAN": 107.0, "PBEsol": 101.2, "LDA": 106.9, "HSE06": 104.4}, "agreement": "The methods agree on the sign of the wall's energy, and span 14% of the largest value. The methods agree on the sign of the barrier, and span 7% of the largest value.", "frame": "The wall lies in the xy plane, with the domain A above it and B below, and a step moves it upwards, so that B grows. From the non-polar parent, A's cations are shifted against its anions towards +x, and B's towards −x, and at a 90° wall both towards +z as well. A row is a line of atoms along x.", "in_r²SCAN+rVV10": {"single_domain": {"lattice_Å": {"a": 4.421, "c": 7.617}, "tensile_stress_GPa": {"a": -2.1, "c": 0.0}, "change_of_polarisation_as_the_wall_passes_by_Berry_phases_µC_per_cm2": 96.2}, "expansion_across_the_wall_pm": 10, "offset_of_A's_cation_lattice_from_B's_along_x_and_y_pm": [149, 0], "rows_across_the_wall": {"columns": "element, height above the wall (Å), shift along x (Å) from the middle of its three anions in the basal plane and the two along c", "rows": ["Mg -7.7 -1.027", "Mg -7.7 -1.027", "Mg -5.5 -1.033", "Mg -5.5 -1.033", "Mg -3.3 -1.024", "Mg -3.3 -1.024", "Mg -1.1 -0.928", "Mg -1.1 -0.928", "Mg 1.1 0.927", "Mg 1.1 0.927", "Mg 3.3 1.025", "Mg 3.3 1.025", "Mg 5.5 1.033", "Mg 5.5 1.033", "Mg 7.7 1.028", "Mg 7.7 1.028"]}, "bonds_and_charges": {"about": "An ion's neighbours are the counter-ions within 1.27 times the mean of its three shortest bonds.", "in_a_domain": {"Mg": {"ions_by_number_of_neighbours": {"4": 2}, "shortest_mean_longest_bond_Å": [2.751, 2.759, 2.78], "least_and_most_Bader_charge": [1.61, 1.61]}, "Te": {"least_and_most_Bader_charge": [-1.61, -1.61]}}, "within_2.9_Å_of_the_wall": {"Mg": {"ions_by_number_of_neighbours": {"4": 4}, "shortest_mean_longest_bond_Å": [2.727, 2.753, 2.79], "least_and_most_Bader_charge": [1.61, 1.61]}, "Te": {"least_and_most_Bader_charge": [-1.61, -1.61]}}, "the_same_at_the_top_of_the_step": {"Mg": {"ions_by_number_of_neighbours": {"3": 1, "4": 5}, "shortest_mean_longest_bond_Å": [2.693, 2.744, 2.826], "least_and_most_Bader_charge": [1.6, 1.61]}, "Te": {"least_and_most_Bader_charge": [-1.62, -1.58]}}}, "step": {"wall's_area_in_the_cell_Å2": 58.3, "images'_energies_meV": [0, 49, 267, 394, 123, 394, 257, 37, 0], "share_of_the_step's_dipole_by_formal_charges": [0.0, 0.03, 0.14, 0.26, 0.5, 0.74, 0.87, 0.98, 1.0], "furthest_move": "Mg, by 1.52 Å", "order": "The cell's 2 moving rows go one after another.", "field_that_would_tilt_every_image_below_the_start_to_first_order_MV_per_cm": 25.0}}, "in_r²SCAN": {"lattice_Å": {"a": 4.439, "c": 7.637}, "tensile_stress_GPa": {"a": -2.1, "c": 0.0}, "change_of_polarisation_as_the_wall_passes_by_Berry_phases_µC_per_cm2": 95.0}, "in_PBEsol": {"lattice_Å": {"a": 4.424, "c": 7.613}, "tensile_stress_GPa": {"a": -1.9, "c": 0.0}, "change_of_polarisation_as_the_wall_passes_by_Berry_phases_µC_per_cm2": 95.7}, "band_edges": {"about": "On the k-mesh, with the potentials lined up in the middles of the domains.", "r²SCAN+rVV10": {"gap_of_a_single_domain_eV": 3.09, "gap_of_the_cell_with_walls_eV": 3.144, "shifts_of_its_valence_and_conduction_edges_eV": [-0.01, 0.04]}, "HSE06": {"gap_of_a_single_domain_eV": 3.27, "gap_of_the_cell_with_walls_eV": 3.325, "shifts_of_its_valence_and_conduction_edges_eV": [-0.01, 0.04]}}, "structure_in_r²SCAN+rVV10": {"about": "The atoms within 5.5 Å of the plane where the domains were joined, in Å.", "cell": [[7.617, 0.0, 0.0], [0.0, 7.657, 0.0], [0.0, 3.828, 33.365]], "atoms": ["Mg -0.754 6.290 -3.360", "Mg 3.054 1.113 -3.360", "Te 0.283 1.171 -3.370", "Te 4.091 6.233 -3.370", "Mg -0.783 2.478 -1.209", "Mg 3.025 4.926 -1.209", "Te 0.237 5.006 -1.154", "Te 4.045 2.397 -1.154", "Mg 0.749 6.306 1.220", "Mg 4.557 1.097 1.220", "Te -0.271 1.177 1.164", "Te 3.537 6.226 1.164", "Mg 0.721 2.461 3.369", "Mg 4.529 4.942 3.370", "Te -0.316 4.999 3.382", "Te 3.492 2.404 3.382"]}, "run_times": ["r²SCAN+rVV10 relaxation of the unit cell in our DFT code, with starts or steps proposed by the learned potential PET-MAD, and its Berry phases, 2 runs (4 atoms): 52 to 143 s each on 8 vCPUs (Intel Xeon).", "r²SCAN+rVV10 relaxations and elastic bands of a clean wall in our DFT code, with starts or steps proposed by the learned potential PET-MAD (60 atoms): 2,818 s on 16 vCPUs (Intel Xeon).", "r²SCAN+rVV10 single points in our DFT code, with a search for lower electronic states (60 atoms): 83 s on 16 vCPUs (Intel Xeon 6975P-C).", "LDA relaxation of the unit cell in our DFT code, with starts or steps proposed by the learned potential PET-MAD, and its Berry phases, 2 runs (4 atoms): 20 to 26 s each on 8 vCPUs (AMD EPYC).", "LDA single points in our DFT code, with a search for lower electronic states (60 atoms): 69 s on 16 vCPUs (Intel Xeon Platinum 8488C).", "HSE06 relaxation of the unit cell in our DFT code, with starts or steps proposed by the learned potential PET-MAD, 2 runs (4 atoms): 28 to 129 s each on 8 vCPUs (AMD EPYC, Intel Xeon).", "HSE06 single points in our DFT code, with a search for lower electronic states (60 atoms): 28 s on one H100.", "r²SCAN relaxation of the unit cell in our DFT code, with starts or steps proposed by the learned potential PET-MAD, and its Berry phases, 2 runs (4 atoms): 20 to 26 s each on 8 vCPUs (AMD EPYC).", "r²SCAN relaxations and elastic bands of a clean wall in our DFT code, with starts or steps proposed by the learned potential PET-MAD (60 atoms): 597 s on 16 vCPUs (AMD EPYC).", "r²SCAN single points in our DFT code, with a search for lower electronic states (60 atoms): 46 s on 16 vCPUs (AMD EPYC).", "PBEsol relaxation of the unit cell in our DFT code, with starts or steps proposed by the learned potential PET-MAD, and its Berry phases, 2 runs (4 atoms): 16 to 46 s each on 8 vCPUs (AMD EPYC, Intel Xeon).", "PBEsol relaxations and elastic bands of a clean wall in our DFT code, with starts or steps proposed by the learned potential PET-MAD (60 atoms): 1,599 s on 16 vCPUs (Intel Xeon).", "PBEsol single points in our DFT code, with a search for lower electronic states (60 atoms): 61 s on 16 vCPUs (AMD EPYC 9755)."]}